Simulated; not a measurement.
{"formula": "RbLiPbCl6", "space_group": "P312", "property": "refractive index and optical absorption", "method": {"name": "r²SCAN+rVV10 by independent particles, moved to HSE06's gap, without excitons, local fields, phonons or spin–orbit coupling", "program": "dft", "known_error": "In our tests on 54 crystals with direct gaps over 1.2 eV, it missed the refractive index measured below the gap by 3% on average, while Abbe numbers were about a quarter too high, and absorption near the edge was often only half the measured."}, "notes": ["If p, d or f levels of Pb form a band edge, spin–orbit coupling mixes them, which can brighten a weak or forbidden transition, though not one that parity forbids, and can shrink the spread between polarisations.", "The onsets share the error of HSE06's gap. In our tests on 150 semiconductors to which it gave 1 to 4 eV, HSE06 missed the measured gap by 0.3 eV on average, and was up to about 1 eV too narrow in ionic ones.", "The remaining notes are on the crystal's structure and ground state.", "The gap of a halide in r²SCAN+rVV10 is typically 25 to 35% too narrow, by our tests."], "values": {"refractive_index_at_long_wavelengths": 1.78, "electronic_permittivity": 3.18, "refractive_index_at_589_nm": 1.86, "refractive_index_at_589_nm_by_polarisation": {"across c": 1.88, "along c": 1.81}, "birefringence_at_long_wavelengths": 0.041, "birefringence_at_589_nm": 0.07, "abbe_number": 10, "onset_of_direct_absorption_at_1_per_μm_eV": 3.0, "onset_above_band_gap_eV": 0.09, "onset_of_direct_absorption_at_10_per_μm_eV": 3.17, "direct_absorption_at_589_nm_per_μm": 0, "efficiency_of_an_ideal_solar_cell_0.5_μm_thick_by_direct_absorption_percent": 4.7}, "structure": {"cell": {"a": 6.572, "c": 7.214}, "sites": [["Rb", "1a", 0, 0, 0], ["Li", "1d", "1/3", "2/3", 0.5], ["Pb", "1f", "2/3", "1/3", 0.5], ["Cl", "6l", 0.3691, 0, 0.7028]], "relaxed_in": "r²SCAN+rVV10", "starting_structure": "a calculated one from the Alexandria database"}, "ground_state": {"method": "r²SCAN+rVV10", "program": "dft", "energy_above_hull_meV_per_atom": 51, "magnetic_order": "none"}, "notes_on_the_results": {"notes": ["Every transition is moved up by 0.82 eV, which makes the least direct gap 2.94 eV, as in HSE06. The band gap in HSE06 is 2.91 eV, and without phonons nothing is absorbed between the two.", "The transition across r²SCAN+rVV10's least direct gap, at Γ, is weak: its Kane energy 2|p|²/m is 0.07 eV, as a mean over polarisations (0.11 across c and 0.00 along c). That is summed over the 2 transitions within about 0.03 eV of the lowest. The first transition at that point whose mean Kane energy is 1 eV or more lies 2.58 eV higher.", "Some polarisation reaches 1 per μm at 2.98 eV, and at 3.12 eV all of them do, a spread of 0.13 eV. By axis, it is first reached at 2.98 eV across c and 3.12 eV along c.", "Up to 10 eV, the mean ε₂, smoothed by 0.1 eV, has peaks of 1.9 at 3.5 eV, 8.4 at 5.7 eV and 5.0 at 9.0 eV.", "Sunlight (AM1.5G) offers 2.4 mA/cm² above the band gap of 2.91 eV, of which a film 500 nm thick on a mirror, with no reflection at its front, absorbs 2.0. With only the radiative loss of a perfect absorber with that gap, a film's efficiency would be 4.7%."]}, "run_times": {"this_property": ["HSE06 single point with band energies (9 atoms, 4×4×4 k-mesh, bands at 3 k-points): 31 s on 16 vCPUs (Intel Xeon).", "r²SCAN+rVV10 single point with independent-particle optics (9 atoms, 81 k-points, 82 bands, k·p interpolation between the k-points): 30 s on 4 vCPUs (Intel Xeon).", "r²SCAN+rVV10 single point with independent-particle optics (9 atoms, 81 k-points, 1 k-point for the optics, 18 empty bands): 21 s on 4 vCPUs (Intel Xeon).", "Together these used 12 vCPU-minutes."]}}